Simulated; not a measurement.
{"formula": "Fr2NaNdBr6", "space_group": "Fm-3m", "property": "relaxed structure and formation energy", "method": {"name": "r²SCAN+rVV10", "program": "our DFT code", "known_error": "On compounds with a large volume per atom in our tests, it missed measured formation enthalpies by 0.06 eV per atom and volumes by 1.7% on average."}, "notes": ["DFT took every step of the relaxation. No distortion of lower symmetry was looked for, except any that an order of spins or orbitals brings, so the crystal may be unstable against one.", "The values with spin–orbit coupling rest on a further run, with no atom moved. All the others leave it out.", "The hull is built from a list of measured and predicted phases of these elements, in the same method. Most of those were relaxed by a learned potential and then loosely by DFT, which in a few left the potential's cell as it was.", "Our list of phases has no other structure of this formula, so none was compared.", "Nearly all the compounds of Fr from which the hull is built are copies of like elements' compounds, so a missing competing phase is likelier than usual.", "Nd is calculated as trivalent, with its 4f electrons held in the core, so their moment and levels are left out. Its PAW file is pslibrary's, regenerated with an added f projector that was set by agreement with VASP.", "Holding 4f in the core leaves false steps in formation energy from one lanthanide to the next. The energy above the hull mostly cancels these steps. A frozen 4f shell overstates the lanthanides' contraction. In our r²SCAN tests against measured cells, insulators' volumes were typically 2% too large with Pr or Nd and 1 to 2% too small with Dy to Tm, against 0.5% too large with Y, La or Lu.", "Francium has no stable isotope, so this crystal is radioactive.", "The gap in r²SCAN+rVV10 is usually too narrow, but the 4f levels that are left out, above all Pr's and Tb's, can really lie inside a wide gap, and make the real one narrower still.", "With spin–orbit coupling a gap in r²SCAN+rVV10 is usually too narrow, so it needn't be nearer the real one than the gap without.", "Its values with spin–orbit coupling are our DFT code's without it, plus the changes that VASP finds in r²SCAN, since our DFT code can't add it with our PAW files that hold 4f electrons in the core."], "structure": {"cell": {"a": 11.417}, "sites": [["Fr", "8c", 0.25, 0.25, 0.25], ["Na", "4a", 0, 0, 0], ["Nd", "4b", 0.5, 0.5, 0.5], ["Br", "24e", 0.2494, 0, 0]], "relaxed_in": "r²SCAN+rVV10", "before_relaxation": {"source": "a guess, made by putting other elements into another crystal's structure, with its cell estimated from like compounds, by learned potentials and a fit to DFT's volumes", "space_group": "Fm-3m", "cell": {"a": 11.603}, "sites": [["Fr", "8c", 0.25, 0.25, 0.25], ["Na", "4a", 0, 0, 0], ["Nd", "4b", 0.5, 0.5, 0.5], ["Br", "24e", 0.2525, 0, 0]]}}, "values": {"formation_energy_eV_per_atom": -2.07, "energy_above_hull_meV_per_atom": 0, "band_gap_eV": 4.59, "gap_is_direct": true, "least_direct_gap_eV": 4.59, "density_g_per_cm3": 4.88, "volume_Å3_per_atom": 37.21, "magnetic_order_without_4f_moments": "none", "formation_energy_with_spin_orbit_eV_per_atom": -2.063, "band_gap_with_spin_orbit_eV": 4.45, "least_direct_gap_with_spin_orbit_eV": 4.45, "dimensions_of_bonding": 3, "is_polar": false, "nearest_neighbours_Å": {"Na–Br": 2.85, "Nd–Br": 2.86, "Fr–Br": 4.04}, "neighbours": {"Fr": "12 Br at 4.04 Å [FrBr₁₂ cuboctahedron]", "Na": "6 Br at 2.85 Å [NaBr₆ octahedron]", "Nd": "6 Br at 2.86 Å [NdBr₆ octahedron]", "Br": "1 Na at 2.85 Å, 1 Nd at 2.86 Å and 4 Fr at 4.04 Å"}, "lowest_mixture_of_other_formulas": [{"formula": "Fr2NdBr5", "space_group": "Pnma", "share_of_atoms": 0.8, "formation_energy_eV_per_atom": -2.123, "structure_is_by_analogy": true}, {"formula": "NaBr", "space_group": "Fm-3m", "share_of_atoms": 0.2, "formation_energy_eV_per_atom": -1.8, "structure_is_from": "the Materials Project"}], "energy_above_that_mixture_meV_per_atom": -11}, "notes_on_the_results": {"notes": ["Through its 6 Br, Na shares corners with 6 Nd. Through its 6 Br, Nd shares corners with 6 Na. That count leaves out Fr.", "The formation energy is relative to bcc Fr (a calculated form, as the solid has never been made), bcc Na, double hcp Nd and solid Br₂.", "The relaxed crystal is itself among the listed phases, one built by analogy with a form of Cs₂NaNdBr₆.", "No moments survive from a start with parallel spins.", "The band gap is direct, at Γ.", "In VASP's r²SCAN, the gap with spin–orbit coupling is 4.48 eV, against 4.62 eV without it. Its band edges weren't searched for again with spin–orbit coupling, so its gap with that may be too wide."]}, "run_times": {"relaxation_and_ground_state": ["Our DFT code, r²SCAN+rVV10 single point (10 atoms, 3×3×3 k-mesh, spin-polarised): 66 s on 4 vCPUs (Intel Xeon).", "Our DFT code, r²SCAN+rVV10 relaxation (10 atoms, 3×3×3 k-mesh, 7 steps): 1.9 min on 4 vCPUs (Intel Xeon).", "Our DFT code, r²SCAN+rVV10 relaxation (10 atoms, 5×5×5 k-mesh, 2 steps): 24 s on 16 vCPUs (Intel Xeon).", "Our DFT code, r²SCAN+rVV10 single point with band energies, 2 runs (10 atoms, 3×3×3 k-mesh): 24 s (bands at 2 k-points) and 25 s (bands at 22 k-points) on 4 vCPUs (Intel Xeon)."]}}